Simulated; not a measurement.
{"formula": "HgTcO4Cl", "space_group": "C2/m", "property": "band gap", "method": {"name": "HSE06, without phonons or spin–orbit coupling, but for the values that name the coupling", "program": "dft", "known_error": ""}, "notes": ["HSE06's band edges were sought on its k-mesh, at points where the ground state's bands lie at or near their edges, and where its own levels pointed to a narrower gap. So a place that symmetry doesn't fix is usually taken from those bands, and is only rough.", "The change that spin–orbit coupling makes to the gap is from HSE06 made self-consistent with it.", "Coordinates of k are in the reciprocal axes of the conventional cell."], "structure": {"cell": {"a": 10.876, "b": 7.494, "c": 7.415, "beta": 119.59}, "sites": [["Hg", "4i", 0.2004, 0, 0.1318], ["Tc", "4i", 0.3813, 0, 0.7007], ["O", "4i", 0.354, 0, 0.4483], ["O", "4i", 0.4398, 0, 0.1341], ["O", "8j", 0.1948, 0.3152, 0.2638], ["Cl", "4i", 0.0422, 0, 0.7788]], "relaxed_in": "r²SCAN+rVV10", "starting_structure": "a calculated one from the Alexandria database"}, "values": {"band_gap_eV": 3.7, "gap_type": "indirect", "valence_top_at": "Γ", "conduction_bottom_at": "zone-boundary point k = (1, 0, −0.5)", "least_direct_gap_eV": 3.86, "least_direct_gap_at": "near k = (0.88, 0.15, −0.18)", "band_gap_with_spin_orbit_eV": 3.66, "least_direct_gap_with_spin_orbit_eV": 3.82}, "ground_state": {"method": "r²SCAN+rVV10", "program": "dft", "energy_above_hull_meV_per_atom": 4, "band_gap_eV": 2.85, "band_gap_with_spin_orbit_eV": 2.8, "magnetic_order": "none"}, "run_times": {"this_property": ["HSE06 single point with band energies, 2 runs (14 atoms): 9 s (18 k-points, bands at 3 k-points) and 22 s (36 k-points, bands at 5 k-points) on 16 vCPUs.", "HSE06+SOC single point with band energies (14 atoms, 18 k-points, bands at 3 k-points): 2.0 min on 16 vCPUs (Intel Xeon).", "Together these used 41 vCPU-minutes."]}}